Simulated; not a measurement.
{"formula": "LiBaAuSe2", "space_group": "Cmme", "property": "electric field gradients and quadrupole couplings", "method": {"name": "r²SCAN+rVV10", "program": "dft", "known_error": "These runs use's own PAW data, which differ from the ground state's."}, "notes": ["The gradients are for atoms at rest. Vzz is the tensor's principal value of largest size. A coupling is the size of eQVzz/h, for the isotope's tabulated quadrupole moment Q (Stone, IAEA, INDC(NDS)-0833, 2021).", "Spin–orbit coupling is left out, which can move the gradients at and beside Au. In our tests it moved some heavy elements' by next to nothing, and Bi's in Bi₂Se₃ by over half.", "The remaining notes are on the crystal's structure and ground state.", "The gap in r²SCAN+rVV10 is typically 20 to 30% too narrow, by our tests.", "With spin–orbit coupling a gap in r²SCAN+rVV10 is usually too narrow, so it needn't be nearer the real one than the gap without."], "structure": {"cell": {"a": 6.058, "b": 14.139, "c": 5.786}, "sites": [["Li", "4a", 0.25, 0, 0], ["Ba", "4g", 0, 0.25, 0.2697], ["Au", "4d", 0, 0, 0.5], ["Se", "8m", 0, 0.1279, 0.7803]], "relaxed_in": "r²SCAN+rVV10", "starting_structure": "a calculated one from the Alexandria database"}, "values": {"sites": {"Li": {"Vzz_1e21_V_per_m2": -0.055, "asymmetry": 0.53, "isotope": "7Li", "quadrupole_coupling_size_MHz": 0.053, "highest_NQR_line_MHz": 0.028}, "Ba": {"Vzz_1e21_V_per_m2": -1.4, "asymmetry": 0.63, "isotope": "137Ba", "quadrupole_coupling_size_MHz": 8.01, "highest_NQR_line_MHz": 4.26}, "Au": {"Vzz_1e21_V_per_m2": -42.4, "asymmetry": 0.75, "Vzz_axis": "towards a neighbouring Se", "isotope": "197Au", "quadrupole_coupling_size_MHz": 561, "highest_NQR_line_MHz": 306}, "Se": {"Vzz_1e21_V_per_m2": 19.0, "asymmetry": 0.16}}}, "ground_state": {"method": "r²SCAN+rVV10", "program": "dft", "energy_above_hull_meV_per_atom": 37, "magnetic_order": "none"}, "notes_on_the_results": {"notes": ["By Löwdin's projections in the DFT code, Au's d orbitals hold 9.71 electrons, and dxy + dx²−y² − (dxz + dyz)/2 − dz² is +0.19, with z along the axis of Vzz. These counts move charge from anions to cations, so they compare only between sites with like neighbours, and to about 0.03 electron. A positive imbalance makes Vzz more positive, but uneven p orbitals, which aren't counted, often outweigh it.", "The gradient at Au is less sure than the known error says. Those of linear gold(I) were 11 to 38% too small, and those of square-planar gold(III) up to 1.9 mm/s off, most of all where the measured one is near zero."]}, "run_times": {"this_property": ["r²SCAN+rVV10 single point with electric field gradients (10 atoms, 160 k-points): 16 s on 4 vCPUs (Intel Xeon).", "r²SCAN+rVV10 single point (10 atoms, 160 k-points): 47 s on 4 vCPUs (Intel Xeon).", "Together these used 4.2 vCPU-minutes."]}}